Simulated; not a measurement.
{"fragment": "BH3", "formula": "BH3", "covered_by": "Me-amd*, 4 in the cell, or 2.5 a nm²", "abbreviations": {"Me-amd": "N,N'-dimethylacetamidinate, C4H9N2"}, "face": "Rh(111)", "about": "Part of a network of reactions for the thermal atomic layer deposition of Rh on itself. The slab was cut from the crystal at rev-vdW-DF2's lattice (a = 3.811 Å), and is 6.6 Å thick, with its lowest 50% of atoms held. In rev-vdW-DF2's tests of this slab with Cl, CO and an adatom, a finer k-mesh than the energies' moved an energy of adsorption by up to 0.01 eV (0.6%), a wider cell (where the site was the same) by 0.04 eV (2.1%), and more held layers by 0.06 eV (3.0%), where the percentages are of those energies' mean size. The clean slab has no moment in rev-vdW-DF2, but r²SCAN+rVV10 has a magnetic state that is 3 meV an atom lower, which isn't used.", "method": "Plane-wave PAW DFT in our DFT code. rev-vdW-DF2 made the structures and vibrations, from starts that learned potentials proposed, and r²SCAN+rVV10, optB88-vdW and RPBE are single points on those structures. optB88-vdW is close kin to rev-vdW-DF2, so their agreement shows little. RPBE has no dispersion, so it binds large fragments too weakly, to the slab and to each other. A star marks what is adsorbed. Energies are electronic, with no zero-point energy unless they say so. PET-MAD ran with D3 dispersion. The slab is Rh100, with its lowest 50 atoms held, in a cell of 1.57 nm² by 25 Å, with a dipole correction. Its k-mesh is 2×2 shifted for structures and 3×3 for energies, which are extrapolated from a Gaussian smearing of 0.2 eV. Each energy had a search for lower electronic states. rev-vdW-DF2's also tested for a magnet, and the other methods have spin only where it found one. In a bond or a structure the slab's atoms are marked (s) and the layer's (l), and z is from the slab's highest atom under the layer alone. Atoms count as bonded within 1.22 times the sum of their covalent radii plus 0.1 Å, and hollows of different stacking aren't told apart. Wavenumbers are with the slab held still, so by the reduced mass the stretch of a bond to one of its atoms is too low, by up to about half where that atom is much the lighter. The layer is held still too, so the stretch of a heavy atom's bond to one of its light atoms can be several times too low. The layer's copies are spectators, and whatever the equation names is added to them. Every structure has that same count, which stay whole on the slab but are arranged anew, and its energy is taken against the layer alone, as its own search arranged it, which needn't be the lowest way. What is added can squeeze the spectators into the rest of a small cell, which can cost more than on a wide face at this coverage. Only a metal atom that is added, bare or in a complex, may bond to spectators, and not if one of its ligands is their like. Any other bond to one counts as another species, and so as another step. Whether such a layer would form, or last at a process's temperature, isn't tested here.", "the_layer_alone_in_rev-vdW-DF2": {"copies_by_their_bonds": {"N to 1 Rh (×2)": 4}}, "known_errors": ["Against 9 binding energies of H, O and small molecules on Ru, Rh and Ir, derived from measurements, the mean absolute error was 0.33 eV (29% of the mean size) in rev-vdW-DF2, 0.49 (43%) in r²SCAN+rVV10, 0.33 (29%) in optB88-vdW and 0.29 (25%) in RPBE. In rev-vdW-DF2, all of them were too strong. RPBE's error is mostly that of NH₃ and two alkanes, which it binds too weakly or not at all. In rev-vdW-DF2, 7 differences between them of over 0.2 eV (0.61 on average) were 25% off, and 100% had the right sign. So rev-vdW-DF2 missed our pass mark (0.2 eV and 25%, with differences under 50% off and 85% right in sign). Trends between faces are barely tested. No measured case had a halogen, a precursor or a large ligand, or was on Mo or a compound.", "That check is of clean faces. Among spectators only two values were checked, water's binding among O on Ru and CO's barrier to burning among O on Rh (with 0.44 of a layer, against the measured 0.5), and the mean absolute error was 0.18 eV (20% of the mean size) in rev-vdW-DF2, 0.33 (37%) in r²SCAN+rVV10, 0.18 (21%) in optB88-vdW and 0.27 (30%) in RPBE. These are too few for a pass.", "A lower arrangement may exist. A fragment that is no step's reactant has seldom had such a start.", "Of 161 random states and tops on covered faces, a search twice as long from another seed found one lower by over 0.1 eV for 29 (18%), by 1.12 eV at most, and only a higher one for 25. It found one for 1 of the 2 that had none.", "In 14 random cases with no spin in the narrower cells, VASP's r²SCAN+rVV10 gave the saddles' heights over their two ends within 0.008 eV of this program's on average (1.0% of their mean size), and 0.04 eV at worst."], "search": "The learned potential PET-MAD relaxed 73 starts, and then 32 changes to the lowest. Some were set aside, as it broke up (2 starts); it bonded to a spectator (1 start). Another learned potential relaxed the lowest again. DFT relaxed 4 of the proposed structures.", "reaction": "BH3(g) → BH3*", "its_energy_eV": {"covered": {"rev-vdW-DF2": -2.67, "r²SCAN+rVV10": -3.0, "optB88-vdW": -2.46, "RPBE": -1.86, "range": "1.14 eV, 46% of their mean size (0.54 eV without RPBE)", "signs": "agree"}, "clean": {"rev-vdW-DF2": -2.69, "r²SCAN+rVV10": -3.05, "optB88-vdW": -2.44, "RPBE": -2.04}}, "rise_from_the_clean_face_eV": {"rev-vdW-DF2": 0.02, "r²SCAN+rVV10": 0.05, "optB88-vdW": -0.02, "RPBE": 0.17, "range": "0.19 eV, of values near zero (0.07 eV without RPBE)", "signs": "too near zero to tell"}, "in_rev-vdW-DF2": {"bonded": "B to 3 Rh; H to 1 Rh (×3)", "bonded_on_the_clean_face": "B to 3 Rh; H to 1 Rh (×3)", "bonds_to_the_slab_Å": {"B1–Rh(s)": [2.13, 2.13, 2.14], "H2–Rh(s)": [1.82], "H3–Rh(s)": [1.84], "H4–Rh(s)": [1.87]}, "own_bonds_Å": {"B1–H2": 1.31, "B1–H3": 1.3, "B1–H4": 1.29}, "bader_charge_e": -0.16, "bader_charges_e": {"B1": 1.09, "H2": -0.41, "H3": -0.41, "H4": -0.43}, "work_function_eV": {"the_layer_alone": 3.09, "with_it": 3.1}, "wavenumbers_cm-1": "362 372 443 515 522 604 857 894 1140 1839 1912 1969", "to_the_nearest_spectators_Å": ["H2–H(l) 2.34", "H4–C(l) 2.83", "H3–C(l) 3.01"], "structure_Å": "B1 0.00 0.00 1.37; H2 -1.07 -0.67 1.74; H3 1.08 -0.61 1.75; H4 -0.03 1.22 1.78; Rh(s) -1.38 -0.79 -0.05; Rh(s) 1.37 -0.77 -0.06; Rh(s) 0.00 1.59 -0.06; H(l) -2.70 -0.06 3.30; C(l) 0.05 3.91 2.69; C(l) 3.57 -2.04 2.67"}, "notes": ["Some of the clean face's values are from a cell of another width."], "run_times": ["a search for a fragment's layers with the learned potential PET-MAD (220 atoms): 6,507 s on 16 vCPUs (AMD EPYC).", "anneals by molecular dynamics, and relaxations with a learned potential, and not DFT (160 atoms): 91 s on one shared H100.", "relaxations with a learned potential, and not DFT, 2 runs (160 to 164 atoms): 2 s each on one shared H100.", "rev-vdW-DF2 relaxation of a slab in our DFT code, 8 runs (160 to 164 atoms): 304 to 695 s each on 16 vCPUs (AMD EPYC, Intel Xeon).", "rev-vdW-DF2 single point on a slab in our DFT code, with a search for lower electronic states, 3 runs (160 to 164 atoms): 145 to 1,406 s each on 16 vCPUs (AMD EPYC, Intel Xeon).", "a search for a fragment's poses with the learned potential PET-MAD (104 atoms): 217 s on 16 vCPUs (AMD EPYC).", "a search for a fragment's poses among spectators with the learned potential PET-MAD (164 atoms): 617 s on 16 vCPUs (Intel Xeon).", "r²SCAN+rVV10 single point on a slab in our DFT code, with a search for lower electronic states, 2 runs (160 to 164 atoms): 426 to 822 s each on 16 vCPUs (AMD EPYC, Intel Xeon).", "optB88-vdW single point on a slab in our DFT code, with a search for lower electronic states, 2 runs (160 to 164 atoms): 123 to 178 s each on 16 vCPUs (AMD EPYC, Intel Xeon).", "RPBE single point on a slab in our DFT code, with a search for lower electronic states, 2 runs (160 to 164 atoms): 95 to 175 s each on 16 vCPUs (AMD EPYC).", "rev-vdW-DF2 force constants of an adsorbate by finite differences in our DFT code (164 atoms): 833 s on 16 vCPUs (AMD EPYC)."]}